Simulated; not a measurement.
{"formula": "BaMn2Sb2", "space_group": "I4/mmm", "property": "the elastic constants, and the bulk, shear and Young's moduli, in HSE06", "method": {"name": "small strains in HSE06, starting from the crystal as relaxed in HSE06", "program": "dft", "run_in": "HSE06", "as_run": ["The DFT code strained the relaxed crystal in HSE06. Its stresses aren't corrected for its coarse k-mesh, since we make no such correction for a magnetic insulator."], "in_general": "The crystal is relaxed in HSE06, with D3 dispersion if its ground state is in HSE06+D3 or has layers, chains or molecules, and strained slightly along each independent direction, in its magnetic order. Each cell's atoms are relaxed on a coarse k-mesh, and r²SCAN's change of stress on a fine one corrects for that, except in magnetic, correlated or nearly gapless insulators. The moduli are Hill's means at 0 K. The DFT code relaxes the crystal and each strained cell's atoms, and gives the stresses. Our own scripts combine them and fit the constants."}, "notes": ["The DFT code strained the relaxed crystal in HSE06. Its stresses aren't corrected for its coarse k-mesh, since we make no such correction for a magnetic insulator."], "structure": {"cell": {"a": 4.469, "c": 14.467}, "sites": [["Ba", "2a", 0, 0, 0], ["Mn", "4d", 0, 0.5, 0.25], ["Sb", "4e", 0, 0, 0.3659]], "relaxed_in": "HSE06", "starting_structure": "a calculated one from the Materials Project"}, "values": {"bulk_modulus_in_HSE06_in_GPa": 39, "shear_modulus_in_HSE06_in_GPa": 20, "Young's_modulus_in_HSE06_in_GPa": 51}, "notes_on_the_results": {"notes": ["Elastic constants in GPa (atoms relaxed under strains of about 1%, x along a and y in the plane of a and b): C₁₁ = 83.9, C₁₂ = 12.7, C₁₃ = 24.9, C₃₃ = 58.9, C₄₄ = 14.7, C₆₆ = 20.8.", "A polycrystal, by Hill's mean: bulk modulus 38.9 GPa, shear modulus 19.9 GPa, Young's modulus 51.0 GPa, Poisson's ratio 0.28."]}, "run_times": {"this_calculation": ["HSE06 relaxation in a fixed cell for the elastic constants, 5 runs (5 atoms, 75 k-points, spin-polarised): from 35 s to 39 s (both of those: 4 steps) on 16 vCPUs (AMD EPYC), summing to 3.1 min."]}}